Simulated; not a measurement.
{"formula": "Nd3ReO7", "space_group": "Cmcm", "property": "surface energy and band edges", "of": {"face": "(1 1 0)", "terminations": ["half a plane of O, with O at 0.21 Å beneath it as cut", "half a plane of O, with O at 1.42 Å beneath it as cut"]}, "method": {"name": "r²SCAN on a slab", "program": "our DFT code"}, "notes": ["The cut leaves half of one plane on each side, and a face that ends in a whole plane can have very different values.", "The cut breaks 15.9 Nd–O (2.29 to 2.72 Å) and 2.0 Re–O (1.96 Å) bonds per nm², for the two new faces together.", "The slab's two sides differ, so its energy and stress are their means, and any pair of numbers is in the order of the terminations.", "The slab is bare and stoichiometric. A learned potential (PET-OMat) chose its cut.", "The values leave out spin–orbit coupling.", "The remaining notes are on the crystal's structure and ground state.", "Nd is calculated as trivalent, with its 4f electrons held in the core, so their moment and levels are left out. Its PAW file is pslibrary's, regenerated with an added f projector that was set by agreement with VASP.", "r²SCAN can choose the wrong magnetic order, or give one to a crystal that really has none."], "caution": "Some of these results are doubtful; see the notes after them.", "values": {"mean_surface_energy_J_per_m2": null, "ionisation_energy_eV": null, "electron_affinity_eV": null}, "structure": {"cell": {"a": 10.906, "b": 7.416, "c": 7.639}, "sites": [["Nd", "4a", 0, 0, 0], ["Nd", "8g", 0.221, 0.3059, 0.25], ["Re", "4b", 0, 0.5, 0], ["O", "4c", 0, 0.4222, 0.25], ["O", "8g", 0.1309, 0.0249, 0.25], ["O", "16h", 0.1253, 0.3154, 0.5383]], "relaxed_in": "r²SCAN", "starting_structure": "a measured one from the Crystallography Open Database", "slab": {"atoms": 66, "thickness_A": 18.4, "surface_cell": {"a": 6.59, "b": 7.64, "gamma": 90.0}}}, "ground_state": {"method": "r²SCAN", "program": "our DFT code", "energy_above_hull_meV_per_atom": 40, "magnetic_order_without_4f_moments": "antiferromagnetic"}, "notes_on_the_results": {"notes": ["As cut, the slab has an electric field inside, from a polar cut or from charge that passes between its sides, and it wasn't relaxed. Another termination of this face needn't have one. Such a field tilts a slab's levels, and makes its energy depend on its thickness. So its figures are unreliable, and none is given as a value.", "The remaining notes are on the crystal's structure and ground state.", "Without a U, the gap in r²SCAN of a compound with moments on an open d shell can be several times too narrow.", "The ground state leaves out spin–orbit coupling, which is strong on Re, and can change or remove the moments, and with them the order and any gap."], "on_the_method": {"known_error": "None applies, since it gives no value."}}, "run_times": {"this_property": ["The learned potential PET-OMat, first guess at the structure, which DFT may not use (22 atoms): 10 s on 4 vCPUs (AMD EPYC).", "The learned potential PET-OMat, screening and relaxations of candidate slabs, 3 runs (at most 96 atoms): from 4.7 min (1 face) to 12 min (13 faces) on 16 vCPUs, summing to 25 min.", "Our DFT code, r²SCAN single point, 26 runs (spin-polarised): from 14 s (22 atoms, 120 k-points) to 15 min (66 atoms, 72 k-points, cell with vacuum) on 16 vCPUs, summing to 1.7 h.", "Our DFT code, r²SCAN single point, 2 runs (132 atoms, 40 k-points, spin-polarised, cell with vacuum): 14 to 16 min each on 32 vCPUs.", "Our DFT code, r²SCAN relaxation in a fixed cell, 13 runs (spin-polarised, cell with vacuum): from 65 s (44 atoms, 12 k-points, 9 steps) to 20 min (88 atoms, 15 k-points, 9 steps) on 16 vCPUs, summing to 95 min.", "Our DFT code, r²SCAN single point with band energies (132 atoms, 40 k-points, bands at 17 k-points, spin-polarised, cell with vacuum): 19 min on 32 vCPUs (Intel Xeon).", "Our DFT code, r²SCAN single point with band energies (22 atoms, 36 k-points, bands at 1 k-point, spin-polarised): 41 s on 4 vCPUs (Intel Xeon).", "Our DFT code, r²SCAN single point with band energies, 5 runs (spin-polarised): from 31 s (22 atoms, 64 k-points, bands at 1 k-point) to 9.0 min (66 atoms, 81 k-points, bands at 13 k-points, cell with vacuum) on 16 vCPUs, summing to 28 min.", "Our DFT code, HSE06 single point with band energies (22 atoms, 36 k-points, bands at 3 k-points, spin-polarised): 7.5 min on 16 vCPUs (AMD EPYC).", "Our DFT code, HSE06 single point, unfinished, 3 runs (88 atoms, 6 k-points, spin-polarised, cell with vacuum): 5.0 to 5.1 h each on 32 vCPUs, summing to 15 h.", "Our DFT code, HSE06 single point, unfinished (44 atoms, 16 k-points, spin-polarised, cell with vacuum): 5.0 h on 16 vCPUs (Intel Xeon).", "Our DFT code, HSE06 single point (44 atoms, 9 k-points, spin-polarised, cell with vacuum): 74 min on 16 vCPUs (Intel Xeon).", "Together these used 677 vCPU-hours.", "These runs were for 6 cuts of its faces together."]}}